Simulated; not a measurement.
{"formula": "BiInO2", "space_group": "P6_3/mmc", "property": "Seebeck coefficient against doping and temperature", "of": {"carriers": "electrons"}, "method": {"name": "Boltzmann equation at a constant relaxation time, on HSE06's bands with spin–orbit coupling, as our own script fitted them to its levels and r²SCAN's", "program": "The DFT code and BoltzTraP2 26.3.1", "known_error": "In our tests on five undoped semimetals at 300 K, it had the wrong sign in two, and missed the measured coefficients by 8 to 79 μV/K, while it gave another, Fe₂VAl, a false gap of about 1 eV. In later tests with the DFT code on ScAs and WSi₂, whose bands overlap by over 1 eV, it had the right signs, and missed their small coefficients by up to 7 μV/K. Our only test on a doped crystal whose bands overlap by over 0.1 eV in r²SCAN was Cu₃SbSe₄, which is really a semiconductor, and there it missed measured coefficients by up to 370 μV/K."}, "notes": ["Each mass is that of one parabolic band with as many electrons and the same conductivity or Seebeck coefficient. Those are of the electrons alone, and count the undoped crystal's own among them. The Seebeck mass is null where no such band was found.", "The values without an axis are for grains of all orientations side by side.", "While one sign of carrier conducts, the coefficient depends on how the relaxation time changes with energy, and not on its length. The second set of values has scattering in proportion to the density of states, which in doped crystals missed measurements by more, nearly always falling short, and sometimes had the wrong sign. Among undoped semimetals it had the measured sign in CoSi, NbP, NbAs, TaAs and ScAs, but on r²SCAN's bands not in Fe₂VAl.", "Doping only moves the Fermi level in the static crystal's bands, which is crude at 10²¹ per cm³. Phonon drag and polarons are left out, and whether the crystal can be so doped or so heated isn't calculated."], "caution": "Some of these results are doubtful; see the notes after them.", "structure": {"cell": {"a": 3.347, "c": 13.818}, "sites": [["Bi", "2c", "1/3", "2/3", 0.25], ["In", "2a", 0, 0, 0], ["O", "4f", "1/3", "2/3", 0.0779]], "relaxed_in": "r²SCAN", "starting_structure": "a calculated one from the Alexandria database"}, "values": {"seebeck_coefficient_microvolt_per_K": null}, "ground_state": {"method": "r²SCAN", "program": "dft", "energy_above_hull_meV_per_atom": 67, "magnetic_order": "none"}, "notes_on_the_results": {"notes": ["The interpolation puts a band edge 41 meV beyond every calculated level, which is more than our check allows. So the figures are only a guide, and aren't counted as this crystal's values.", "The bands are r²SCAN's, corrected by a fit to HSE06's own levels at 54 k-points. Near the edges the fit misses a point that is left out of it by about 9 meV, on average.", "The bands have an overlap of 3.59 eV, against an overlap of 3.23 eV in r²SCAN with spin–orbit coupling. A narrow gap or an overlap can change much with the method, and these results with it. HSE06 was made self-consistent on a thin k-mesh, which can widen a narrow gap by about 0.05 eV.", "Within 0.3 eV of their bottom, the conduction bands have minima at H (2 valleys). Valleys with a barrier of under 15 meV between them count as one.", "BoltzTraP2 interpolated the bands from 692 k-points that symmetry leaves distinct, and misses further points in and around the overlap by about 4 meV.", "If the real crystal has a gap, even HSE06 may leave it too narrow or closed, since the structure was relaxed without one, which can move the bonds that set it.", "The undoped crystal's own electrons and holes change the coefficient by 10 μV/K or more up to 10²¹ per cm³ at 300 K, up to 10²¹ at 600 K and up to 10²¹ at 900 K, and the second set's often at heavier doping and lower temperature too. Those values, of which some even have their sign reversed, hang on the overlap, and on giving electrons and holes the same relaxation time.", "The undoped values hang on the overlap, and the coefficient above all on the assumption that electrons and holes have the same relaxation time.", "No doping that was calculated gives the coefficient the carriers' own sign, so they have no power factor.", "The remaining notes are on the crystal's structure and ground state.", "Spin–orbit coupling takes the ground state's density of states at the Fermi level from 0.13 to 0.16 per eV per atom."]}, "run_times": {"this_property": ["r²SCAN+SOC single point with band energies, 10 runs (8 atoms, 432 k-points): from 7 s (bands at 12 k-points) to 20 s (bands at 122 k-points) on 16 vCPUs (AMD EPYC), summing to 2.5 min.", "Gaussian-process model of a hybrid's correction to the bands, 4 runs: 1 to 2 s each on 4 vCPUs (AMD EPYC), summing to 7 s.", "HSE06+SOC single point with band energies, 3 runs (8 atoms, 54 k-points, light settings): from 49 s (bands at 12 k-points) to 72 s (bands at 18 k-points) on 16 vCPUs (AMD EPYC), summing to 3.0 min.", "BoltzTraP2, band interpolation and Boltzmann transport (8 atoms, 15 bands, 692 irreducible k-points): 51 s on 4 vCPUs (AMD EPYC).", "BoltzTraP2, band interpolation and search for valleys (8 atoms, 15 bands, 692 irreducible k-points): 38 s on 4 vCPUs (AMD EPYC).", "Together these used 94 vCPU-minutes."]}}